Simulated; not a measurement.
{"formula": "MgPdGa", "space_group": "P-62m", "property": "vacancy", "of": {"defect": "Ga vacancy", "charge": 0}, "method": {"name": "r²SCAN supercell, relaxed in a fixed cell", "program": "dft", "known_error": "In 25 pure metals the vacancy's energy was 0.3 eV from the measured one on average and up to 1.1 eV off; no alloy or metallic compound was checked, and of magnetic compounds only two oxides, whose O vacancies were 0.3 and 0.9 eV too high."}, "notes": ["It is in a supercell of 54 atoms that repeats every 9.7 Å.", "In the compound the chemical potential of Ga is at most its element's, and wherever it is lower, the vacancy costs less by as much."], "caution": "The crystal's structure or ground state is in some doubt; see the notes after the results.", "structure": {"cell": {"a": 7.323, "c": 3.153}, "sites": [["Mg", "3f", 0.3823, 0, 0], ["Pd", "1a", 0, 0, 0], ["Pd", "2d", "1/3", "2/3", 0.5], ["Ga", "3g", 0.7131, 0, 0.5]], "relaxed_in": "r²SCAN", "starting_structure": "a calculated one from the Alexandria database"}, "values": {"formation_energy_with_its_atom_put_in_its_element_eV": 1.39, "the_same_with_no_atom_moved_eV": 1.53, "element_as": "α-Ga (space group Cmce)", "change_of_net_moment_muB": 0.0}, "ground_state": {"method": "r²SCAN", "program": "dft", "energy_above_hull_meV_per_atom": 20, "magnetic_order": "none"}, "notes_on_the_results": {"notes": ["Relaxing moves the nearest atoms: 4 Pd by 0.10 Å outwards on average; 6 Mg by 0.07 Å inwards on average.", "A learned potential (PET-OMat) gave DFT its first guess. It also pushed the atoms around this vacancy to look for other minima, and the lowest that it reached in that way led DFT to a higher form. Also relaxed: the same site from a pushed guess, 0.27 eV higher (its largest move is Pd's 2.21 Å and its shortest new contact is Mg–Pd at 2.85 Å). That comparison is only on the relaxation's coarser k-points.", "The remaining notes are on the crystal's structure and ground state.", "The crystal lies 20 meV per atom above another structure of this formula, one built by analogy with a form of LiPdGa, in space group Pnma."]}, "run_times": {"this_property": ["The learned potential PET-OMat, relaxations of a supercell with a vacancy (53 atoms, 1 defect position): 31 s on 16 vCPUs (AMD EPYC).", "r²SCAN relaxation in a fixed cell, 3 runs (3×3×3 k-mesh): from 71 s (53 atoms, 5 steps) to 85 s (54 atoms, 4 steps) on 16 vCPUs (Intel Xeon), summing to 3.9 min.", "r²SCAN single point, 7 runs: from 24 s (53 atoms, 3×3×3 k-mesh) to 4.1 min (53 atoms, 3×3×3 k-mesh, spin-polarised) on 16 vCPUs, summing to 16 min.", "r²SCAN single point (9 atoms, 162 k-points): 13 s on 4 vCPUs (Intel Xeon).", "Together these used 5.5 vCPU-hours.", "Its runs, timed or not, include those on the perfect crystal, but not any shared ones behind its element's energy."]}}